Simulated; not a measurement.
{"formula": "CaWO4", "space_group": "I4_1/a", "property": "point defect", "of": {"defect": "La on Ca's site"}, "method": {"name": "r²SCAN supercell at one k-point, searched from several starting structures in PBEsol, relaxed in VASP, given its energies by single points in our DFT code, corrected for its size, and set against HSE06's band edges", "program": "VASP 6.6.1 for the supercells' structures, with our DFT code for their energies, our DFT code for the band edges and the permittivity, and pydefect 0.10.1 for the correction", "known_error": "Twenty donors' levels were 0.15 eV from measured ones on average, but the seven deeper than 0.1 eV were 0.4 off and the worst 1.4; formation energies were 0.5 eV off for Schottky and Frenkel pairs, nearly all in halides, and a like calculation of neutral oxygen vacancies was 0.8 eV off. All those tests but the oxygen vacancies' had VASP's energies for the supercells, and not our DFT code's. The cells weren't relaxed again in our DFT code, which would usually change the energies only slightly. A capture's relaxation and emission peak are more sensitive to that."}, "notes": ["Charges from +1 to −1 were calculated, in a supercell of 60 atoms whose images lie 10.0 Å apart. There, at one mean-value k-point, away from Γ, VASP relaxed nine defect structures with PBEsol, and then, with r²SCAN, the best at each charge that the defect held. A relaxation stops, often at its first step in the second functional, once it is predicted to gain under 4 meV more in the first or 8 meV in the second, and that gain is counted. One that runs out of steps may have up to 50 meV left. The size correction (after Kumagai and Oba) uses a static permittivity of 9.3 to 10.9 by axis.", "Where La has a partly filled d or f shell, its levels are less sure, since r²SCAN misplaces such a shell.", "Only the nearest neighbours are listed, so longer bonds may be left out. In such a compound of W, HSE06's gap may be too wide as well as too narrow, and the levels' depths err with it. The edges' error also passes into the formation energies of charged states, and of those with a shallow or localised carrier.", "The remaining notes are on the crystal's structure and ground state.", "In a wide-gap oxide of Ti, V, Nb, Ta, Mo or W, the gap in r²SCAN is typically 0 to 15% below the measured edge of absorption, by our tests."], "values": {"host_band_gap_eV": 5.68, "stable_charges": [1, 0], "further_charges_may_be_stable": true, "transition_levels": [{"charges": "+1/0", "above_valence_band_eV": 4.5, "below_conduction_band_eV": 1.19, "kind": "electron localised at the defect"}], "formation_energy_with_fermi_level_at_valence_band_top_eV": {"+1": -3.83, "0": 0.67}, "formation_energy_with_fermi_level_in_mid_gap_eV": -0.99, "growth_for_these_energies": {"favours_the_defect": "most", "chemical_potentials_from_elements_at_0_K_eV": {"La": -4.78, "Ca": -3.98}, "in_equilibrium_with": ["elemental W", "solid La₂W₂O₉ from the Materials Project", "solid La₂WO₆ from the Materials Project"]}, "unpaired_electrons": {"+1": 0, "0": 1}, "capture_of_a_carrier": {"charge_before": 0, "captures": "hole", "zero_phonon_line_eV": 4.5, "relaxation_energy_eV": 0.95, "mean_phonon_energy_meV": 85, "huang_rhys_factor": 11.2, "classical_barrier_to_nonradiative_capture_eV": 3.33, "emission_peak_if_radiative_eV": 3.55, "emission_width_at_300_K_eV": 0.69}}, "structure": {"origin_choice": 2, "cell": {"a": 5.243, "c": 11.341}, "sites": [["Ca", "4a", 0, 0.25, 0.125], ["W", "4b", 0, 0.25, 0.625], ["O", "16f", 0.1535, 0.0087, 0.711]], "relaxed_in": "r²SCAN", "starting_structure": "a calculated one from the Materials Project"}, "ground_state": {"method": "r²SCAN", "program": "our DFT code", "energy_above_hull_meV_per_atom": 0, "magnetic_order": "none"}, "notes_on_the_results": {"notes": ["Aligned by the mean electrostatic potential, HSE06's valence-band top lies 0.70 eV below r²SCAN's, and its conduction-band bottom 0.45 eV above r²SCAN's, whose gap is 4.53 eV with the supercell's settings. These values leave out spin–orbit coupling, which narrows the ground state's gap by 0.04 eV. Unless it is said below, a deep level stays put while those edges move, so its depth changes by that edge's shift.", "The formation energies and levels are from single points in our DFT code with r²SCAN, at the same k-point, on the structures that VASP relaxed: the perfect cell's and the defect's at charges of +1, 0 and −1, and also as the trapped electron distorts it. The elements' energies are our DFT code's too, as the chemical potentials are. The structures, the spins, the orbitals that decide which states count and the relaxation that follows a capture are VASP's. So are r²SCAN's own gap and band edges above, and the energy by which the perfect crystal traps a carrier, which therefore compares only roughly with the energies here.", "At the level (+1/0) the electron is localised on a single W (one with 4 O neighbours). Its energy is taken from the orbital that it fills, in the distorted cell with that orbital empty, since r²SCAN would spread it out, and moves with the conduction-band bottom from r²SCAN to HSE06. It isn't known whether the defect can turn negative, since no starting structure put a second electron into the first one's distortion.", "At a charge of +1, it has 8 O at 2.47 Å, where Ca had 8 O at 2.44 to 2.47 Å. At a charge of 0 the defect has the localised electron. 70% of its orbital is on one W, with 7% on one O nearby. The W's 4 bonds to O, of 1.79 Å, lengthen by 0.06 Å.", "At a charge of 0 the defect can capture a hole from the valence-band top, which frees 4.50 eV. The atoms then move, by 1.8 amu^½ Å in mass-weighted distance, and give 0.95 eV to phonons, so the emission peaks at 3.55 eV. Of that relaxation, 0.32 eV is the correction for the cell's size, mostly for the ions' polarisation beyond it. The motion and its forces are only those within the cell. By the forces that set off that motion, the phonons' mean energy is 85 meV, and so the Huang–Rhys factor is 11. That makes the band 0.67 eV wide at half its height in the cold, and 0.69 eV at 300 K. The two states' parabolas cross 3.3 eV up, which is the classical barrier to capture without light. Any error in HSE06's gap passes into these energies. Stiff modes rule the phonons' mean energy, so the Huang–Rhys factor is a lower bound. The hole is taken from its band's edge, though by this method it first traps itself in this crystal, by 0.46 eV, which would lower the zero-phonon line by as much. In our tests in GaN, this method's emission peaks were 0.15 to 0.9 eV too low.", "By this method an electron also traps itself in the perfect crystal, by 0.81 eV, so no more than the rest of its depth binds it to the defect.", "O₂ is taken as no richer than at 1000 K and 1 bar, and all else is at 0 K. With the Fermi level less than 3.83 eV above the valence-band top its energy is below zero, so it would form until it had pushed the Fermi level back.", "The remaining notes are on the crystal's structure and ground state.", "The crystal's relaxation began in space group C2/c with 12 atoms in the primitive cell, and ended within 0.03 Å of the higher symmetry of space group I4_1/a.", "An estimate puts this formula's other structure higher. It rests on a stored DFT result in our DFT code's r²SCAN+rVV10, shifted by a fit to the scale of our DFT code's r²SCAN. Only the shift depends on a structure that a learned potential relaxed."]}, "run_times": {"this_property": ["Our DFT code, r²SCAN single point, 7 runs: from 8 s (12 atoms, 60 k-points) to 35 s (60 atoms, 1 k-point, spin-polarised) on 4 vCPUs, summing to 2.3 min.", "Our DFT code, HSE06 single point with band energies (12 atoms, 32 k-points, bands at 2 k-points): 32 s on 16 vCPUs (AMD EPYC).", "Our DFT code, r²SCAN single point with band energies, 2 runs (12 atoms, 128 k-points): 10 s (bands at 4 k-points) and 29 s (bands at 15 k-points) on 4 vCPUs.", "Our DFT code, r²SCAN DFPT Γ-point phonons, permittivity and Born charges with their ground state (12 atoms, 60 k-points, 60-point k-mesh for the density and further k-points of its own for the field's response): 18 s on 16 vCPUs (AMD EPYC).", "pydefect, finite-size charge corrections, 15 runs: 2 to 3 s each on 4 vCPUs (AMD EPYC), summing to 34 s.", "Its runs, timed or not, include those on the perfect crystal, and any on an element, but not those behind its hull of competing phases."]}}